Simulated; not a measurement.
{"formula": "NbMo", "space_group": "P4/nmm", "property": "electric field gradients and quadrupole couplings", "method": {"name": "r²SCAN", "program": "dft", "known_error": "In our tests on 74 crystals, 83 quadrupole couplings of various elements lay typically 10% from the measured ones, and within 25% four times in five, though small ones can be far off."}, "notes": ["The gradients are for atoms at rest. Vzz is the tensor's principal value of largest size. A coupling is the size of eQVzz/h, for the isotope's tabulated quadrupole moment Q (Stone, IAEA, INDC(NDS)-0833, 2021). A site's number counts its element's sites in the structure's order."], "caution": "Some of these results are doubtful; see the notes after them.", "structure": {"origin_choice": 2, "cell": {"a": 4.543, "c": 6.457}, "sites": [["Nb", "2a", 0.75, 0.25, 0], ["Nb", "2c", 0.25, 0.25, 0.2575], ["Mo", "2b", 0.75, 0.25, 0.5], ["Mo", "2c", 0.25, 0.25, 0.7453]], "relaxed_in": "r²SCAN", "starting_structure": "a calculated one from the Alexandria database"}, "values": {"sites": {"Nb1": {"Vzz_1e21_V_per_m2": 1.39, "asymmetry": 0.0, "Vzz_axis": "along c", "isotope": "93Nb", "quadrupole_coupling_size_MHz": 10.7, "highest_NQR_line_MHz": 1.79}, "Nb2": {"Vzz_1e21_V_per_m2": 0.44, "asymmetry": 0.0, "Vzz_axis": "along c", "isotope": "93Nb", "quadrupole_coupling_size_MHz": 3.43, "highest_NQR_line_MHz": 0.572}, "Mo1": {"Vzz_1e21_V_per_m2": -1.61, "asymmetry": 0.0, "isotope": "95Mo", "quadrupole_coupling_size_MHz": 0.854, "highest_NQR_line_MHz": 0.256}, "Mo2": {"Vzz_1e21_V_per_m2": 0.3, "asymmetry": 0.0, "isotope": "95Mo", "quadrupole_coupling_size_MHz": 0.162, "highest_NQR_line_MHz": 0.049}}}, "ground_state": {"method": "r²SCAN", "program": "dft", "energy_above_hull_meV_per_atom": 43, "magnetic_order": "none"}, "notes_on_the_results": {"notes": ["At Nb2, a coarser mesh of k-points changes the gradient by 7%.", "By Löwdin's projections, Nb1's d orbitals hold 4.32 electrons, and dxy + dx²−y² − (dxz + dyz)/2 − dz² is +0.02, with z along the axis of Vzz; Nb2's d orbitals hold 4.34 electrons, and dxy + dx²−y² − (dxz + dyz)/2 − dz² is +0.01, with z along the axis of Vzz. These counts move charge from anions to cations, so they compare only between sites with like neighbours, and to about 0.03 electron. A positive imbalance makes Vzz more positive, but uneven p orbitals, which aren't counted, often outweigh it.", "At Mo1 and Mo2, a coarser mesh of k-points may change the gradient by up to a quarter, or by 0.04 × 10²¹ V/m² where it is small.", "The remaining notes are on the crystal's structure and ground state.", "The crystal lies 43 meV per atom above another structure of this formula, one from OQMD in space group Pm-3m."]}, "run_times": {"this_property": ["r²SCAN single point with electric field gradients (8 atoms, 2,916 k-points): 18 s on 16 vCPUs (Intel Xeon).", "r²SCAN single point with electric field gradients (8 atoms, 1,372 k-points): 43 s on 4 vCPUs (Intel Xeon).", "r²SCAN single point (8 atoms, 640 k-points): 34 s on 4 vCPUs (Intel Xeon).", "Together these used 9.9 vCPU-minutes."]}}